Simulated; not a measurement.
{"formula": "Hg3HfSe2Cl6", "space_group": "P-3m1", "property": "Bader charges", "method": {"name": "r²SCAN+rVV10, with Bader's analysis of the density", "program": "our DFT code", "known_error": "In our tests on over 100 crystals, our DFT code's and VASP's mean charges of an element differed by 0.01 e in the median, and by about 0.3 e at most, in perchlorates, where our DFT code's match a calculation with all the electrons."}, "notes": ["A Bader charge is not an oxidation state: in a salt it's usually smaller, and in an alloy it also counts how the atoms share the space.", "Our own script averages the atoms' charges, and gives any maximum of the density on a bond between two like atoms of a non-metal or metalloid to those atoms.", "The values leave out spin–orbit coupling.", "The remaining notes are on the crystal's structure and ground state.", "The gap of a halide in r²SCAN+rVV10 is typically 25 to 35% too narrow, by our tests."], "structure": {"cell": {"a": 7.589, "c": 6.83}, "sites": [["Hg", "3e", 0.5, 0, 0], ["Hf", "1b", 0, 0, 0.5], ["Se", "2d", "1/3", "2/3", 0.183], ["Cl", "6i", 0.154, 0.846, 0.7023]], "relaxed_in": "r²SCAN+rVV10", "starting_structure": "a calculated one from the Alexandria database"}, "values": {"mean_charges_e": {"Hg": 0.59, "Hf": 2.5, "Se": -0.15, "Cl": -0.66}, "mean_basin_volumes_Å3": {"Hg": 24.0, "Hf": 11.4, "Se": 30.8, "Cl": 31.6}}, "ground_state": {"method": "r²SCAN+rVV10", "program": "our DFT code", "energy_above_hull_meV_per_atom": 11, "magnetic_order": "none"}, "notes_on_the_results": {"notes": ["The remaining notes are on the crystal's structure and ground state.", "The crystal lies 11 meV per atom above another structure of this formula, a measured one (COD 1534926) in space group P2_1/c."]}, "run_times": {"this_property": ["Our DFT code, r²SCAN+rVV10 single point with Bader charges (12 atoms, 150 k-points): 62 s on 4 vCPUs (Intel Xeon)."]}}